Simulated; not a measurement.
{"formula": "SrLaCu", "space_group": "Pmma", "property": "electric field gradients and quadrupole couplings", "method": {"name": "r²SCAN", "program": "dft", "known_error": "In our tests on 74 crystals, 83 quadrupole couplings of various elements lay typically 10% from the measured ones, and within 25% four times in five, though small ones can be far off."}, "notes": ["The gradients are for atoms at rest. Vzz is the tensor's principal value of largest size. A coupling is the size of eQVzz/h, for the isotope's tabulated quadrupole moment Q (Stone, IAEA, INDC(NDS)-0833, 2021)."], "caution": "Some of these results are doubtful; see the notes after them.", "structure": {"cell": {"a": 4.449, "b": 3.936, "c": 12.225}, "sites": [["Sr", "2e", 0.25, 0, 0.142], ["La", "2f", 0.25, 0.5, 0.6247], ["Cu", "2e", 0.25, 0, 0.4383]], "relaxed_in": "r²SCAN", "starting_structure": "a calculated one from the Alexandria database"}, "values": {"sites": {"Sr": {"Vzz_1e21_V_per_m2": 3.39, "asymmetry": 0.39, "isotope": "87Sr", "quadrupole_coupling_size_MHz": 25.0, "highest_NQR_line_MHz": 4.11}, "La": {"Vzz_1e21_V_per_m2": -8.44, "asymmetry": 0.68, "isotope": "139La", "quadrupole_coupling_size_MHz": 42.1, "highest_NQR_line_MHz": 8.58}, "Cu": {"Vzz_1e21_V_per_m2": 5.09, "asymmetry": 0.3, "Vzz_axis": "along b", "isotope": "63Cu", "quadrupole_coupling_size_MHz": 27.1, "highest_NQR_line_MHz": 13.7}}}, "ground_state": {"method": "r²SCAN", "program": "dft", "energy_above_hull_meV_per_atom": 76, "magnetic_order": "none"}, "notes_on_the_results": {"notes": ["By Löwdin's projections, Cu's d orbitals hold 9.68 electrons, and dxy + dx²−y² − (dxz + dyz)/2 − dz² is +0.01, with z along the axis of Vzz. These counts move charge from anions to cations, so they compare only between sites with like neighbours, and to about 0.03 electron. A positive imbalance makes Vzz more positive, but uneven p orbitals, which aren't counted, often outweigh it.", "At Sr and La, a coarser mesh of k-points may change the gradient by up to a quarter, or by 0.04 × 10²¹ V/m² where it is small."]}, "run_times": {"this_property": ["r²SCAN single point with electric field gradients, 2 runs (6 atoms): 13 s (1,920 k-points) and 19 s (880 k-points) on 16 vCPUs.", "r²SCAN single point (6 atoms, 420 k-points): 24 s on 4 vCPUs (AMD EPYC).", "Together these used 10 vCPU-minutes."]}}